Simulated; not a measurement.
{"series": "A free film of monoclinic (P2₁/c) ZrO2 with (111) faces, 2 layers of cations thick, at its crystal's own lattice, with both faces ended alike", "what_changes": "the ending", "about": "These values are gathered from the members' own records, and the series may have further members that aren't given here. A pair of members is compared in the methods that have both. The methods disagree on it if two put it in opposite orders, each by more than any stated margin, and it's otherwise too close to tell if one is within that margin. Signs are counted likewise. A percentage is null where the mean size is within the margin. Agreement between methods doesn't show that they're right.", "quantities": [{"quantity": "the film's gap, in eV", "methods_and_checks": [{"for": ["bare"], "about": "Single points, in VASP unless another code is named, on r²SCAN+rVV10 structures that the learned potential PET-MAD searched, at 0 K with static nuclei. One-shot HSE06 is HSE06's energy and levels on r²SCAN+rVV10's orbitals, without self-consistency. The crystals' ionisation energies in HSE06, one-shot or self-consistent, against 9 from photoemission on oxides and GaN: 7% off on average (our mark is 10%), and 3 are too large in size; the changes between them are 71% off (mark 50%), and 24 of 27 go the right way. This missed our marks. A search with twice the effort, from another seed, found a lower form, by over 0.02 J/m², in 0 of 40 bare films that keep their phase. The largest gain was 0.00 J/m², or 0% of their mean surface energy. The records give the forms so found, but a film with no such start may have missed as much. One-shot gaps are wider than self-consistent ones by 10% in TiO2, 32% in CeO2, and within 5% of them in our other compounds that had both."}, {"for": ["4 × (H2O taken up) on each face"], "about": "Single points, in VASP unless another code is named, on r²SCAN+rVV10 structures that the learned potential PET-MAD searched, at 0 K with static nuclei. One-shot HSE06 is HSE06's energy and levels on r²SCAN+rVV10's orbitals, without self-consistency. The crystals' ionisation energies in HSE06, one-shot or self-consistent, against 9 from photoemission on oxides and GaN: 7% off on average (our mark is 10%), and 3 are too large in size; the changes between them are 71% off (mark 50%), and 24 of 27 go the right way. This missed our marks. A search with twice the effort, from another seed, found a lower form, by over 0.02 J/m², in 3 of 34 films with an ending or moved ions that keep their phase. The largest gain was 0.09 J/m², or 8% of their mean surface energy. The records give the forms so found, but a film with no such start may have missed as much. With hydrogen on the faces, the levels depend on which of several nearly tied arrangements is lowest. In 33 of our first 94 watered films with several forms, those within 0.1 eV of each other differed by over 0.5 eV in the vacuum's step, and by up to 1.9 eV, or 30% of an ionisation energy. One-shot gaps are wider than self-consistent ones by 10% in TiO2, 32% in CeO2, and within 5% of them in our other compounds that had both."}, {"for": ["4 × (O replaced by 2 F) on each face"], "about": "Single points, in VASP unless another code is named, on r²SCAN+rVV10 structures that the learned potential PET-MAD searched, at 0 K with static nuclei. One-shot HSE06 is HSE06's energy and levels on r²SCAN+rVV10's orbitals, without self-consistency. The crystals' ionisation energies in HSE06, one-shot or self-consistent, against 9 from photoemission on oxides and GaN: 7% off on average (our mark is 10%), and 3 are too large in size; the changes between them are 71% off (mark 50%), and 24 of 27 go the right way. This missed our marks. A search with twice the effort, from another seed, found a lower form, by over 0.02 J/m², in 3 of 34 films with an ending or moved ions that keep their phase. The largest gain was 0.09 J/m², or 8% of their mean surface energy. The records give the forms so found, but a film with no such start may have missed as much. One-shot gaps are wider than self-consistent ones by 10% in TiO2, 32% in CeO2, and within 5% of them in our other compounds that had both."}], "members": [{"member": "bare", "r²SCAN+rVV10": 4.39, "one-shot HSE06": 5.58, "HSE06": 5.47}, {"member": "4 × (H2O taken up) on each face", "r²SCAN+rVV10": 4.58, "one-shot HSE06": 5.82, "HSE06": 5.72}, {"member": "4 × (O replaced by 2 F) on each face", "note": "A film that we count as having left this phase is 0.14 J/m² lower in r²SCAN+rVV10. Any faces with which it leaves its phase are passed over, so its faces needn't be those that it has at other thicknesses.", "r²SCAN+rVV10": 4.89, "one-shot HSE06": 6.24, "HSE06": 6.14}], "agreement": {"margin": 0.05, "all methods": {"on_each_member's_sign": {"agree": 3, "disagree": 0}, "on_each_pair's_order": {"agree": 3, "disagree": 0}}, "one-shot HSE06 against r²SCAN+rVV10": {"on_each_member's_sign": {"agree": 3, "disagree": 0}, "on_each_pair's_order": {"agree": 3, "disagree": 0}, "mean_difference": 1.26, "mean_absolute_difference_as_percent_of_the_mean_size": 27.3, "mean_absolute_difference_in_changes_between_members_as_percent_of_their_mean_size": 32.0}, "HSE06 against r²SCAN+rVV10": {"on_each_member's_sign": {"agree": 3, "disagree": 0}, "on_each_pair's_order": {"agree": 3, "disagree": 0}, "mean_difference": 1.16, "mean_absolute_difference_as_percent_of_the_mean_size": 25.0, "mean_absolute_difference_in_changes_between_members_as_percent_of_their_mean_size": 34.0}}}, {"quantity": "the crystal's ionisation energy through the film's faces, as their mean, in eV", "methods_and_checks": [{"for": ["bare"], "about": "Single points, in VASP unless another code is named, on r²SCAN+rVV10 structures that the learned potential PET-MAD searched, at 0 K with static nuclei. One-shot HSE06 is HSE06's energy and levels on r²SCAN+rVV10's orbitals, without self-consistency. The crystals' ionisation energies in HSE06, one-shot or self-consistent, against 9 from photoemission on oxides and GaN: 7% off on average (our mark is 10%), and 3 are too large in size; the changes between them are 71% off (mark 50%), and 24 of 27 go the right way. This missed our marks. A search with twice the effort, from another seed, found a lower form, by over 0.02 J/m², in 0 of 40 bare films that keep their phase. The largest gain was 0.00 J/m², or 0% of their mean surface energy. The records give the forms so found, but a film with no such start may have missed as much. One-shot gaps are wider than self-consistent ones by 10% in TiO2, 32% in CeO2, and within 5% of them in our other compounds that had both."}, {"for": ["4 × (H2O taken up) on each face"], "about": "Single points, in VASP unless another code is named, on r²SCAN+rVV10 structures that the learned potential PET-MAD searched, at 0 K with static nuclei. One-shot HSE06 is HSE06's energy and levels on r²SCAN+rVV10's orbitals, without self-consistency. The crystals' ionisation energies in HSE06, one-shot or self-consistent, against 9 from photoemission on oxides and GaN: 7% off on average (our mark is 10%), and 3 are too large in size; the changes between them are 71% off (mark 50%), and 24 of 27 go the right way. This missed our marks. A search with twice the effort, from another seed, found a lower form, by over 0.02 J/m², in 3 of 34 films with an ending or moved ions that keep their phase. The largest gain was 0.09 J/m², or 8% of their mean surface energy. The records give the forms so found, but a film with no such start may have missed as much. With hydrogen on the faces, the levels depend on which of several nearly tied arrangements is lowest. In 33 of our first 94 watered films with several forms, those within 0.1 eV of each other differed by over 0.5 eV in the vacuum's step, and by up to 1.9 eV, or 30% of an ionisation energy. One-shot gaps are wider than self-consistent ones by 10% in TiO2, 32% in CeO2, and within 5% of them in our other compounds that had both."}, {"for": ["4 × (O replaced by 2 F) on each face"], "about": "Single points, in VASP unless another code is named, on r²SCAN+rVV10 structures that the learned potential PET-MAD searched, at 0 K with static nuclei. One-shot HSE06 is HSE06's energy and levels on r²SCAN+rVV10's orbitals, without self-consistency. The crystals' ionisation energies in HSE06, one-shot or self-consistent, against 9 from photoemission on oxides and GaN: 7% off on average (our mark is 10%), and 3 are too large in size; the changes between them are 71% off (mark 50%), and 24 of 27 go the right way. This missed our marks. A search with twice the effort, from another seed, found a lower form, by over 0.02 J/m², in 3 of 34 films with an ending or moved ions that keep their phase. The largest gain was 0.09 J/m², or 8% of their mean surface energy. The records give the forms so found, but a film with no such start may have missed as much. One-shot gaps are wider than self-consistent ones by 10% in TiO2, 32% in CeO2, and within 5% of them in our other compounds that had both."}], "members": [{"member": "bare", "r²SCAN+rVV10": 7.19, "one-shot HSE06": 7.93, "HSE06": 7.9}, {"member": "4 × (H2O taken up) on each face", "r²SCAN+rVV10": 6.45, "one-shot HSE06": 7.18, "HSE06": 7.17}, {"member": "4 × (O replaced by 2 F) on each face", "note": "A film that we count as having left this phase is 0.14 J/m² lower in r²SCAN+rVV10. Any faces with which it leaves its phase are passed over, so its faces needn't be those that it has at other thicknesses.", "r²SCAN+rVV10": 10.02, "one-shot HSE06": 10.75, "HSE06": 10.89}], "agreement": {"margin": 0.05, "all methods": {"on_each_member's_sign": {"agree": 3, "disagree": 0}, "on_each_pair's_order": {"agree": 3, "disagree": 0}}, "one-shot HSE06 against r²SCAN+rVV10": {"on_each_member's_sign": {"agree": 3, "disagree": 0}, "on_each_pair's_order": {"agree": 3, "disagree": 0}, "mean_difference": 0.733, "mean_absolute_difference_as_percent_of_the_mean_size": 9.3, "mean_absolute_difference_in_changes_between_members_as_percent_of_their_mean_size": 0.3}, "HSE06 against r²SCAN+rVV10": {"on_each_member's_sign": {"agree": 3, "disagree": 0}, "on_each_pair's_order": {"agree": 3, "disagree": 0}, "mean_difference": 0.767, "mean_absolute_difference_as_percent_of_the_mean_size": 9.7, "mean_absolute_difference_in_changes_between_members_as_percent_of_their_mean_size": 4.5}}}, {"quantity": "the mean surface stress, in N/m", "methods_and_checks": [{"for": ["bare"], "about": "Single points, in VASP unless another code is named, on r²SCAN+rVV10 structures that the learned potential PET-MAD searched, at 0 K with static nuclei. One-shot HSE06 is HSE06's energy and levels on r²SCAN+rVV10's orbitals, without self-consistency. It hasn't been checked against measurements. A search with twice the effort, from another seed, found a lower form, by over 0.02 J/m², in 0 of 40 bare films that keep their phase. The largest gain was 0.00 J/m², or 0% of their mean surface energy. The records give the forms so found, but a film with no such start may have missed as much."}, {"for": ["4 × (H2O taken up) on each face", "4 × (O replaced by 2 F) on each face"], "about": "Single points, in VASP unless another code is named, on r²SCAN+rVV10 structures that the learned potential PET-MAD searched, at 0 K with static nuclei. One-shot HSE06 is HSE06's energy and levels on r²SCAN+rVV10's orbitals, without self-consistency. It hasn't been checked against measurements. A search with twice the effort, from another seed, found a lower form, by over 0.02 J/m², in 3 of 34 films with an ending or moved ions that keep their phase. The largest gain was 0.09 J/m², or 8% of their mean surface energy. The records give the forms so found, but a film with no such start may have missed as much."}], "members": [{"member": "bare", "r²SCAN+rVV10": 3.41}, {"member": "4 × (H2O taken up) on each face", "r²SCAN+rVV10": 0.47}, {"member": "4 × (O replaced by 2 F) on each face", "note": "A film that we count as having left this phase is 0.14 J/m² lower in r²SCAN+rVV10. Any faces with which it leaves its phase are passed over, so its faces needn't be those that it has at other thicknesses.", "r²SCAN+rVV10": -0.55}]}]}